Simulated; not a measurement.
{"formula": "Mg3CdTe4", "space_group": "P-43m", "property": "self-trapping of a carrier as a small polaron", "of": {"carrier": "hole"}, "method": {"name": "r²SCAN+rVV10 supercell at one k-point, searched from several distortions in PBEsol, with the carrier's self-interaction avoided by taking its energy from an orbital of the distorted, neutral cell and its forces from a run with a twentieth of it, and corrected for the cell's size", "program": "VASP 6.6.1, with our DFT code for the permittivities, and pydefect 0.10.1 for the correction", "known_error": "In 34 cases in oxides and halides, of which only three were free holes, it agreed with measurement on whether a carrier traps itself."}, "notes": ["A starting distortion around a single atom was calculated for Te, and for no other element.", "The values leave out spin–orbit coupling.", "The remaining notes are on the crystal's structure and ground state.", "The gap in r²SCAN+rVV10 is typically 20 to 30% too narrow, by our tests.", "With spin–orbit coupling a gap in r²SCAN+rVV10 is usually too narrow, so it needn't be nearer the real one than the gap without."], "structure": {"cell": {"a": 6.458}, "sites": [["Mg", "3c", 0, 0.5, 0.5], ["Cd", "1a", 0, 0, 0], ["Te", "4e", 0.253, 0.253, 0.253]], "relaxed_in": "r²SCAN+rVV10", "starting_structure": "an ordered model of a disordered alloy, made by putting other elements into a structure from the Materials Project or the Crystallography Open Database and relaxing it with the learned potential PET-OMat"}, "values": {"trapping_energy_eV": 0.0}, "ground_state": {"method": "r²SCAN+rVV10", "program": "our DFT code", "energy_above_hull_meV_per_atom": 2, "magnetic_order": "none"}, "notes_on_the_results": {"notes": ["The supercell has 48 atoms, and its images lie 11.2 Å apart. In that cell, at one mean-value k-point, away from Γ, VASP relaxed three starting distortions with PBEsol, and then with r²SCAN+rVV10 the lowest that stayed localised and the likeliest that didn't. In r²SCAN+rVV10, at that k-point, the undistorted cell's highest filled orbital is 90% on Te and 6% on Cd, counting only what lies within spheres about the atoms.", "No self-trapped hole was found. Held on a single Te (one with 1 Cd and 3 Mg neighbours), it costs 0.19 eV more than a free hole at the valence-band top, and is on the verge of spreading out. So the trapping energy is given as 0. A large polaron, wider than the cell, isn't ruled out."]}, "run_times": {"this_property": ["Our DFT code, r²SCAN single point, 2 runs (8 atoms): 12 s (32 k-points) and 12 s (128 k-points) on 4 vCPUs (Intel Xeon).", "Our DFT code, r²SCAN single point with band energies, 2 runs (8 atoms, 32 k-points): 8 s (bands at 2 k-points) and 13 s (bands at 19 k-points) on 4 vCPUs (Intel Xeon).", "Our DFT code, r²SCAN DFPT Γ-point phonons, permittivity and Born charges with their ground state (8 atoms, 54 k-points, further k-points of its own for the field's response): 99 s on 4 vCPUs (Intel Xeon 6975P-C).", "pydefect, finite-size charge corrections, 4 runs: 3 to 4 s each on 4 vCPUs (AMD EPYC), summing to 14 s."]}}